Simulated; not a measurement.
{"material": "amorphous Ti₄₈La₃₅Nb₁₇ oxide", "family": "optical oxide films and glasses", "design": {"base": "Ti", "second": "La", "second_percent": 35, "third": "Nb", "third_percent": 17, "fourth": null, "fourth_percent": 0}, "nominal_atomic_percent": {"La": 12.03, "Nb": 5.84, "O": 65.64, "Ti": 16.49}, "method": "One cell of this glass, which learned potentials quenched from the melt and DFT then relaxed. One cell's values scatter about the glass's. Springs kept the hot anions from pairing. So fast a quench leaves more disorder than a real glass has, and the composition may really crystallise or unmix. VASP then calculated the cells in r²SCAN+rVV10 at one k-point, without spin. A cell counts as relaxed if no force is over 0.15 eV/Å. A learned potential proposes how the ions follow a strain or a field, and directions in which it slides are pinned. That can leave one cell's modulus a fifth too high. The moduli are Voigt's averages, an upper bound. Neighbours are counted within 1.32 times the cation's usual distance to its three nearest anions, and their means are over the cations. The mean bond length averages each kind of bond's median. The formation energy is from the elements' crystals and molecules, whose runs had their own cutoff and k-meshes, with no correction. The electrons' responses are plain r²SCAN's. The spectrum is of independent electrons on a finer mesh, with the empty bands raised by HSE06's shift. Tauc's line is fitted where α is 30,000 to 200,000 per cm, and no gap is given where it ends well below the cells' lowest transitions. The index is at 633 nm, from ε∞ in a finite field, with that spectrum's dispersion.", "check_against_measurements": {"summary": "Against measurements on dense films and bulk glasses of oxides and oxynitrides, this method's mean error, and its root-mean-square error in a change, were: density 1% low and 5% (45 cases); Young's modulus 18% low and 21% (29 cases); index 1% high and 3% (34 cases); dielectric constant κ 3% low and 37% (76 cases); Tauc gap 13% low and 23% (31 cases, and 1 with no value). Over amorphous materials of all sorts, they were 1% high and 2% for 50 bond lengths, and 1% high and 13% for 53 coordination numbers. No formation energy or thermal conductivity was compared.", "properties": {"density": {"bar": "met", "least_change_taken_as_resolved": "12%"}, "Young's modulus": {"bar": "missed, with an error in a change of 21% (23% among films), against a bar of 11% and 64% for predicting no change", "least_change_taken_as_resolved": "26%"}, "refractive index": {"bar": "missed, with an error in a change of 4.1% among films, against a bar of 3.5% and 19% for predicting no change", "least_change_taken_as_resolved": "7%"}, "dielectric constant κ": {"bar": "missed, with an error in a change of 37% (45% among films), against a bar of 15% and 90% for predicting no change", "least_change_taken_as_resolved": "57%"}, "Tauc gap": {"bar": "missed, with an error in a change of 23%, against a bar of 9% and 39% for predicting no change", "least_change_taken_as_resolved": "26%"}, "mean bond length": {"bar": "missed, with an error in a change of 2.7% among films, against a bar of 2% and 22% for predicting no change", "least_change_taken_as_resolved": "4%"}, "mean coordination number": {"bar": "missed, with an error in a change of 13% (15% among films), against a bar of 10% and 69% for predicting no change", "least_change_taken_as_resolved": "17%"}}}, "known_limit": "In the comparison with measurements, five of nine films with much La or Zr had a calculated κ of 1.6 to 1.8 times the measured one, though two of LaLuO₃ had a third too little. So a rise in κ that comes from adding either may not be real.", "atoms_in_the_cell": {"La": 12, "Nb": 6, "O": 67, "Ti": 17}, "density_g_per_cm3": 5.14, "youngs_modulus_gpa": 101.757, "mean_coordination": 6.457, "mean_bond_length_angstrom": 2.203, "formation_energy_ev_per_atom": -3.449, "bulk_modulus_gpa": 102.377, "shear_modulus_gpa": 38.13, "failures": [], "structure_from_the_learned_potential": {"cubic_cell_side_angstrom": 11.007, "positions_angstrom": {"La": [[6.186, 4.118, 2.394], [4.104, 4.635, 8.287], [7.788, 3.931, 6.286], [0.112, 5.52, 8.706], [5.516, 8.391, 7.165], [2.639, 7.89, 10.235], [9.832, 8.845, 10.253], [2.411, 0.059, 7.793], [8.414, 10.758, 7.03], [0.512, 5.142, 3.73], [2.945, 8.463, 3.009], [9.73, 10.11, 2.85]], "Nb": [[2.287, 6.94, 6.286], [3.552, 4.015, 4.928], [8.464, 6.932, 2.642], [5.078, 1.266, 5.335], [9.916, 1.952, 9.35], [8.952, 7.253, 6.308]], "O": [[9.279, 5.616, 7.121], [3.962, 2.801, 6.365], [5.426, 8.601, 10.716], [9.18, 6.434, 10.03], [9.415, 2.073, 0.308], [0.676, 1.731, 10.529], [4.163, 0.796, 9.527], [7.631, 8.882, 3.018], [0.526, 7.483, 9.846], [4.967, 3.125, 9.895], [7.66, 1.565, 9.631], [3.933, 9.301, 8.696], [10.761, 4.384, 11.003], [1.776, 3.725, 1.594], [1.406, 1.403, 5.916], [2.029, 4.912, 5.776], [4.784, 5.966, 0.856], [6.537, 10.123, 8.491], [2.33, 8.826, 6.426], [8.837, 3.767, 9.37], [9.863, 7.865, 1.894], [6.951, 9.556, 5.696], [0.937, 9.959, 4.133], [4.332, 10.937, 6.323], [3.988, 5.505, 3.727], [5.617, 4.524, 5.292], [10.123, 1.09, 4.672], [8.633, 8.35, 7.763], [10.893, 10.257, 0.876], [10.3, 3.644, 5.293], [2.097, 3.172, 3.957], [2.499, 9.474, 1.049], [4.549, 2.664, 3.746], [6.969, 4.888, 10.781], [9.602, 8.925, 5.228], [0.096, 10.314, 6.993], [3.053, 0.672, 3.735], [8.579, 5.27, 1.77], [9.771, 0.147, 9.163], [4.155, 6.441, 6.351], [4.912, 8.202, 4.698], [9.299, 6.396, 4.263], [0.321, 2.818, 8.121], [1.519, 10.174, 9.758], [6.585, 6.336, 3.287], [2.222, 6.365, 8.079], [2.69, 5.131, 10.233], [6.647, 1.604, 6.183], [3.136, 1.113, 0.937], [7.319, 7.512, 0.825], [6.411, 4.025, 8.102], [5.177, 9.179, 2.333], [5.847, 0.087, 0.326], [8.138, 10.187, 0.676], [1.562, 7.171, 4.469], [4.167, 3.326, 1.355], [7.065, 6.727, 5.961], [0.974, 1.321, 2.332], [2.249, 6.55, 1.595], [9.211, 1.957, 7.262], [5.841, 0.245, 3.899], [6.54, 2.398, 0.785], [7.767, 3.281, 4.001], [0.114, 7.32, 6.631], [5.285, 6.558, 9.068], [10.289, 3.394, 2.555], [8.466, 1.125, 2.432]], "Ti": [[5.991, 6.603, 10.734], [6.169, 9.474, 4.055], [4.71, 1.738, 0.101], [5.218, 10.268, 9.648], [8.944, 4.987, 10.904], [1.332, 0.777, 4.137], [0.362, 9.075, 5.814], [7.825, 1.045, 0.55], [6.496, 9.217, 1.127], [3.034, 5.062, 0.934], [1.5, 10.896, 0.393], [6.857, 3.296, 9.662], [5.524, 6.292, 4.745], [10.82, 2.299, 6.345], [9.227, 2.355, 3.581], [0.221, 2.853, 0.961], [2.981, 2.26, 2.446]]}}, "structure_relaxed_by_dft": {"cubic_cell_side_angstrom": 10.991, "positions_angstrom": {"La": [[6.18, 4.112, 2.421], [4.084, 4.606, 8.3], [7.779, 3.945, 6.274], [0.125, 5.489, 8.725], [5.51, 8.35, 7.167], [2.654, 7.852, 10.226], [9.848, 8.838, 10.248], [2.4, 0.008, 7.778], [8.439, 10.735, 7.0], [0.5, 5.144, 3.679], [2.936, 8.421, 3.019], [9.724, 10.111, 2.862]], "Nb": [[2.274, 6.89, 6.268], [3.555, 4.067, 4.919], [8.441, 6.951, 2.619], [5.079, 1.308, 5.356], [9.906, 1.955, 9.321], [8.958, 7.24, 6.293]], "O": [[9.298, 5.601, 7.097], [3.993, 2.871, 6.377], [5.412, 8.586, 10.699], [9.155, 6.436, 10.006], [9.415, 2.074, 0.295], [0.692, 1.715, 10.506], [4.103, 0.764, 9.545], [7.614, 8.901, 2.999], [0.534, 7.443, 9.864], [4.943, 3.101, 9.892], [7.661, 1.565, 9.622], [3.935, 9.264, 8.675], [10.739, 4.363, 10.971], [1.76, 3.717, 1.595], [1.414, 1.421, 5.924], [1.964, 4.907, 5.756], [4.749, 5.979, 0.84], [6.509, 10.12, 8.464], [2.383, 8.782, 6.377], [8.817, 3.763, 9.351], [9.856, 7.875, 1.879], [6.957, 9.522, 5.679], [0.962, 9.934, 4.109], [4.317, 10.959, 6.325], [3.959, 5.529, 3.69], [5.656, 4.502, 5.161], [10.092, 1.058, 4.699], [8.612, 8.331, 7.745], [10.886, 10.276, 0.885], [10.263, 3.617, 5.246], [2.093, 3.197, 3.963], [2.502, 9.447, 1.056], [4.516, 2.673, 3.768], [6.948, 4.884, 10.761], [9.599, 8.917, 5.22], [0.144, 10.266, 6.966], [3.055, 0.68, 3.74], [8.583, 5.28, 1.76], [9.766, 0.146, 9.127], [4.143, 6.309, 6.302], [4.901, 8.187, 4.718], [9.264, 6.417, 4.254], [0.339, 2.848, 8.118], [1.499, 10.106, 9.746], [6.568, 6.358, 3.246], [2.233, 6.372, 8.068], [2.643, 5.118, 10.229], [6.659, 1.609, 6.192], [3.115, 1.119, 0.964], [7.297, 7.505, 0.818], [6.385, 3.997, 8.083], [5.163, 9.176, 2.341], [5.831, 0.088, 0.336], [8.127, 10.175, 0.656], [1.49, 7.173, 4.464], [4.156, 3.329, 1.377], [7.063, 6.685, 5.94], [0.96, 1.344, 2.368], [2.211, 6.519, 1.633], [9.213, 1.975, 7.274], [5.837, 0.273, 3.913], [6.529, 2.397, 0.778], [7.76, 3.262, 3.994], [0.121, 7.308, 6.629], [5.264, 6.557, 9.042], [10.249, 3.39, 2.524], [8.483, 1.135, 2.419]], "Ti": [[5.976, 6.596, 10.714], [6.146, 9.483, 4.059], [4.686, 1.721, 0.112], [5.201, 10.243, 9.635], [8.927, 4.988, 10.882], [1.336, 0.772, 4.146], [0.389, 9.028, 5.774], [7.82, 1.05, 0.559], [6.484, 9.217, 1.129], [3.01, 5.048, 0.951], [1.515, 10.862, 0.381], [6.847, 3.286, 9.651], [5.551, 6.298, 4.735], [10.818, 2.313, 6.34], [9.235, 2.356, 3.601], [0.217, 2.828, 0.952], [2.966, 2.272, 2.472]]}}, "run_times": ["melt and quench on the learned potential PET-MAD-S 1.6 (with VASP's single points, to correct its pressure), 6 runs (99 to 102 atoms): 5,845 to 15,187 s each on 4 vCPUs (AMD EPYC, Intel Xeon).", "r²SCAN+rVV10 relaxation in VASP, 6 runs (99 to 102 atoms): 538 to 2,567 s each on 16 vCPUs (AMD EPYC, Intel Xeon).", "r²SCAN response to a field in VASP, 4 runs (99 to 102 atoms): 1,994 to 4,393 s each on 16 vCPUs (AMD EPYC, Intel Xeon).", "r²SCAN+rVV10 force constants in VASP, 4 runs (99 to 102 atoms): 946 to 2,299 s each on 16 vCPUs (AMD EPYC, Intel Xeon).", "r²SCAN+rVV10 elastic constants in VASP, 6 runs (99 to 102 atoms): 1,348 to 2,733 s each on 16 vCPUs (AMD EPYC, Intel Xeon).", "HSE06 levels in VASP, 4 runs (99 to 102 atoms): 343 to 694 s each on 16 vCPUs (AMD EPYC, Intel Xeon).", "r²SCAN optical spectrum in VASP, 4 runs (99 to 102 atoms): 1,029 to 1,647 s each on 16 vCPUs (AMD EPYC, Intel Xeon).", "r²SCAN response to a field in VASP (again, by damped steps, as the Born charges had missed their sum rule) (102 atoms): 2,708 s on 16 vCPUs (Intel Xeon)."]}